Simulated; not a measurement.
{"material": "amorphous SiO₂/largely crystalline HfO₂ with an oxide layer of 75% Dy and 25% Ge", "family": "dipole layers between amorphous silica and largely crystalline hafnia", "design": {"dopant": "Ge", "codopant": "Dy", "share": 75}, "added_cations_1e14_per_cm2": {"Dy": 5.44, "Ge": 1.81}, "method": "Learned potentials made this structure. NEP89 quenched the two films, and PET-MAD relaxed them, and then, with every mass set to 25 u, melted the middle of the stack at 5000 K, held it at 3200 K for 4.5 ps, cooled it to 1400 K in 9 ps and then to 100 K, and relaxed it. r²SCAN in our DFT code at 500 eV (PAW, Γ point, dipole correction) then relaxed it for up to 12 steps, towards 0.12 eV/Å. Atoms tagged 0 stayed where the potentials put them, and those tagged 2 moved as one body. The undoped stacks' and crystalline oxides' values were calculated beforehand in our DFT code, with the same PAW files. A threshold shift is the vacuum step of a blank, which is the same stack with a layer of HfO₂, less this stack's. The learned potential is poor for open 4f shells, so it melted Y in place of Dy, and only the DFT relaxation tells the two apart. There Dy is trivalent, with its 4f electrons held in the core, so their levels are left out of the gap.", "check_against_measurements": "This method missed its check: for six elements, differences between mean shifts were 0.32 V off, where 0.25 was allowed and predicting no change gives 0.44. That supports a large change's direction, and not its size. The other quantities are unchecked. Measured with Dy alone, in other stacks: about −0.25 V from a 1 nm cap, of which an unknown share reached the interface (Van Elshocht et al., Journal of Vacuum Science and Technology B 27, 209, 2009). No measured shift was compared for Ge.", "limits": "There is no silicon channel, gate metal or fixed charge, and the layer was put at the interface by hand. The potentials have no explicit long-range electrostatics. PET-MAD's energies favour large dipoles more than r²SCAN's do, so it probably exaggerates differences between layers. The slab's free faces can set its gap. The melt's height is fixed by an assumed volume for each oxide, which the added thickness mostly repeats.", "note": "This is one small glass. Its step scatters from glass to glass by 0.6 to 1.2 V, depending on the layer, so only the mean of many is a prediction. A state's shares are as our DFT code divides it among the atoms, and another division would give other shares.", "caution": "Some of these results are doubtful; see the notes after them.", "zero_of_the_shifts": "The blank only adds HfO₂ to HfO₂, which should shift nothing, yet its vacuum step lies 0.26 ± 0.05 V from that of the stack with no layer, for an unknown cause. So the zero of these shifts is unsure by about that much, and those from the blank were mostly more negative than the measured ones.", "threshold_shift_of_all_cells_V": {"mean": -0.312, "standard_error": 0.073, "cells": 125, "mean_from_the_stack_with_no_layer": -0.043}, "r2SCAN": {"vacuum_step_hafnia_less_silica_eV": -1.459, "slab_gap_eV": 3.885, "highest_filled_state_shares": {"O": 0.96, "Si": 0.0, "Hf": 0.04, "Ge": 0.0, "Dy": 0.0}, "lowest_empty_state_shares": {"O": 0.48, "Si": 0.01, "Hf": 0.43, "Ge": 0.05, "Dy": 0.04}, "threshold_shift_V": -0.1, "largest_force_left_eV_per_angstrom": 0.107, "dopants": {"Dy": {"effective_coordination_number": 5.4, "oxygen_bond_angstrom": 2.274, "share_of_its_oxygens_on_Si": 0.39, "share_of_its_oxygens_on_Hf": 0.68}, "Ge": {"effective_coordination_number": 3.95, "oxygen_bond_angstrom": 1.752, "share_of_its_oxygens_on_Si": 0.14, "share_of_its_oxygens_on_Hf": 0.57}}, "Si_O_Si_bridges": 42, "oxygens_on_one_Si": 13, "O_O_bonds": 0}, "structure_from_the_learned_potentials": {"cell_angstrom": [10.5, 10.5, 29.0], "elements": "O O Si O O O O Si Si O O Si O O O Si O O Si Si Si O O Si O O O Si O O Si Si O O O O O Si Si O O O Si Si O O Si O O Si O O O O O O O O O Si O Si Si O O O O Si Si O O Si O Hf O Hf O Hf Hf O O Hf Hf O O O O Hf O O O O O O O Hf O Hf O Hf O Hf O O Hf O O Hf O O O Hf O Hf O O O O O Hf O O O Hf O O O O Hf Hf O Hf Hf Hf O O O Hf O O O O O Hf O O O Ge O O Dy Ge Dy Dy O O O O O Dy Dy O O Dy O", "tags": "011101000101001110010010000011001100010010101110111010100001101011110111112211121121222211222112111112122111222222221111121112121221121222211222111111111111111111111", "positions_angstrom": [[2.293, 9.936, 7.117], [7.365, 0.267, 10.388], [3.523, 6.587, 11.176], [3.032, 5.066, 10.844], [10.026, 10.475, 7.322], [7.486, 8.113, 12.484], [7.614, 9.796, 6.013], [3.198, 8.731, 6.522], [0.568, 2.601, 8.59], [5.286, 1.202, 18.366], [9.346, 1.275, 5.225], [4.08, 1.672, 10.98], [1.461, 1.271, 8.598], [9.196, 4.045, 5.356], [6.439, 4.655, 12.953], [6.268, 6.061, 9.74], [3.666, 6.512, 12.851], [6.15, 9.936, 8.169], [1.002, 10.329, 8.016], [6.484, 3.705, 11.663], [3.392, 6.002, 7.398], [3.493, 7.612, 7.675], [9.124, 6.141, 12.474], [0.441, 7.893, 5.722], [5.853, 1.203, 6.207], [0.282, 7.858, 7.364], [1.754, 5.787, 7.465], [6.083, 5.442, 6.664], [7.67, 6.709, 10.26], [5.253, 2.564, 11.849], [0.398, 6.431, 8.174], [9.341, 2.633, 6.146], [6.242, 4.516, 10.276], [3.544, 2.665, 9.869], [2.081, 8.043, 5.45], [0.166, 2.857, 7.048], [4.703, 9.292, 6.04], [2.952, 4.106, 9.555], [6.062, 10.117, 6.552], [10.09, 9.16, 5.141], [3.043, 1.302, 12.163], [6.029, 2.026, 8.668], [2.671, 5.562, 13.775], [9.2, 10.286, 5.917], [0.922, 9.43, 9.369], [1.419, 3.855, 9.146], [0.875, 8.31, 10.548], [9.614, 5.577, 7.578], [9.934, 1.235, 11.957], [4.059, 1.856, 17.536], [9.812, 2.551, 9.655], [6.267, 6.156, 8.107], [2.462, 7.668, 10.715], [4.55, 5.86, 6.197], [4.778, 0.41, 10.281], [10.116, 6.56, 5.21], [7.469, 5.895, 5.891], [5.995, 3.833, 6.668], [8.076, 2.392, 7.125], [6.155, 0.523, 9.382], [6.902, 8.688, 15.265], [9.087, 5.544, 6.002], [9.458, 2.638, 11.225], [3.85, 4.76, 8.368], [9.655, 8.41, 11.107], [1.193, 5.609, 13.12], [5.002, 6.811, 10.496], [8.53, 7.32, 11.489], [6.465, 2.39, 7.15], [7.873, 2.842, 11.534], [0.408, 6.809, 9.727], [10.171, 5.04, 13.063], [6.085, 7.141, 19.683], [8.119, 4.021, 19.258], [4.659, 0.542, 21.85], [8.151, 1.804, 23.429], [2.453, 6.063, 15.339], [1.322, 3.621, 18.919], [0.897, 10.183, 19.264], [6.397, 2.955, 23.858], [6.423, 9.66, 20.159], [1.633, 7.282, 16.792], [9.897, 4.39, 22.326], [0.756, 1.719, 18.932], [4.658, 5.792, 21.844], [9.904, 0.513, 23.803], [1.147, 0.547, 21.845], [4.653, 7.051, 23.426], [7.857, 8.679, 18.062], [10.032, 6.946, 19.972], [9.906, 8.205, 23.856], [8.154, 8.52, 22.042], [4.656, 8.519, 22.037], [2.854, 9.808, 20.128], [2.744, 4.688, 20.206], [4.652, 1.804, 23.429], [8.18, 1.804, 18.974], [4.72, 5.52, 19.798], [8.088, 5.971, 18.466], [6.301, 7.066, 17.253], [10.297, 10.266, 17.416], [1.148, 1.805, 23.427], [5.188, 6.411, 15.622], [1.148, 3.271, 22.036], [1.15, 7.055, 23.422], [9.836, 10.064, 14.142], [6.354, 4.308, 20.185], [9.252, 5.217, 16.423], [6.407, 0.514, 23.8], [4.65, 3.266, 22.034], [2.9, 5.762, 23.788], [9.904, 9.642, 22.329], [8.146, 5.797, 21.845], [2.899, 4.385, 22.323], [8.148, 3.27, 22.038], [1.142, 5.795, 21.842], [2.948, 0.631, 17.344], [7.478, 0.449, 16.513], [5.182, 5.436, 17.89], [7.027, 0.272, 18.576], [5.056, 8.675, 17.72], [2.901, 8.202, 23.854], [4.56, 2.485, 16.097], [4.578, 8.828, 19.622], [10.018, 4.144, 19.987], [6.401, 5.762, 23.802], [1.753, 5.708, 18.132], [6.401, 8.204, 23.859], [1.468, 6.664, 19.919], [6.406, 9.637, 22.331], [8.159, 0.547, 21.847], [0.868, 0.25, 13.048], [8.263, 7.705, 19.819], [6.399, 4.389, 22.328], [0.284, 3.775, 17.204], [9.898, 2.956, 23.856], [2.901, 0.513, 23.796], [8.152, 7.052, 23.43], [2.9, 2.954, 23.854], [3.471, 7.175, 19.897], [9.772, 9.537, 20.162], [1.153, 8.522, 22.032], [9.897, 5.763, 23.798], [2.904, 9.638, 22.329], [1.436, 8.29, 18.532], [2.148, 8.855, 15.701], [3.394, 4.122, 14.074], [2.918, 10.356, 15.776], [10.25, 3.796, 12.034], [2.173, 0.917, 14.592], [9.105, 8.991, 16.074], [6.366, 10.339, 15.215], [9.647, 1.854, 17.275], [8.099, 10.288, 12.285], [1.212, 9.267, 11.968], [8.199, 3.698, 17.249], [10.264, 7.079, 16.386], [4.578, 10.443, 15.143], [6.591, 0.73, 13.742], [4.254, 2.031, 13.886], [6.532, 6.593, 13.959], [9.675, 4.652, 14.563], [3.24, 3.134, 18.122], [3.949, 4.666, 16.291], [7.769, 6.416, 15.828]]}, "structure_after_r2SCAN": {"cell_angstrom": [10.5, 10.5, 29.0], "elements": "O O Si O O O O Si Si O O Si O O O Si O O Si Si Si O O Si O O O Si O O Si Si O O O O O Si Si O O O Si Si O O Si O O Si O O O O O O O O O Si O Si Si O O O O Si Si O O Si O Hf O Hf O Hf Hf O O Hf Hf O O O O Hf O O O O O O O Hf O Hf O Hf O Hf O O Hf O O Hf O O O Hf O Hf O O O O O Hf O O O Hf O O O O Hf Hf O Hf Hf Hf O O O Hf O O O O O Hf O O O Ge O O Dy Ge Dy Dy O O O O O Dy Dy O O Dy O", "tags": "011101000101001110010010000011001100010010101110111010100001101011110111112211121121222211222112111112122111222222221111121112121221121222211222111111111111111111111", "positions_angstrom": [[2.293, 9.936, 7.117], [7.428, 0.29, 10.327], [3.618, 6.579, 11.09], [3.132, 5.039, 10.825], [10.026, 10.475, 7.322], [7.578, 8.061, 12.407], [7.614, 9.796, 6.013], [3.198, 8.731, 6.522], [0.568, 2.601, 8.59], [5.536, 1.234, 18.136], [9.346, 1.275, 5.225], [4.103, 1.639, 10.888], [1.461, 1.271, 8.598], [9.196, 4.045, 5.356], [6.415, 4.563, 12.906], [6.362, 6.038, 9.716], [3.796, 6.53, 12.753], [6.15, 9.936, 8.169], [1.002, 10.329, 8.016], [6.543, 3.646, 11.601], [3.392, 6.002, 7.398], [3.493, 7.612, 7.675], [9.222, 6.06, 12.317], [0.441, 7.893, 5.722], [5.853, 1.203, 6.207], [0.282, 7.858, 7.364], [1.754, 5.787, 7.465], [6.083, 5.442, 6.664], [7.769, 6.702, 10.174], [5.302, 2.512, 11.728], [0.398, 6.431, 8.174], [9.341, 2.633, 6.146], [6.356, 4.49, 10.226], [3.564, 2.632, 9.785], [2.081, 8.043, 5.45], [0.166, 2.857, 7.048], [4.703, 9.292, 6.04], [2.967, 4.083, 9.541], [6.062, 10.117, 6.552], [10.09, 9.16, 5.141], [3.046, 1.308, 12.065], [6.029, 2.026, 8.668], [2.745, 5.563, 13.594], [9.2, 10.286, 5.917], [0.953, 9.418, 9.353], [1.422, 3.843, 9.175], [0.957, 8.288, 10.516], [9.614, 5.577, 7.578], [10.061, 1.2, 11.798], [4.274, 1.881, 17.356], [9.764, 2.553, 9.565], [6.267, 6.156, 8.107], [2.552, 7.638, 10.603], [4.55, 5.86, 6.197], [4.803, 0.359, 10.241], [10.116, 6.56, 5.21], [7.469, 5.895, 5.891], [5.995, 3.833, 6.668], [8.076, 2.392, 7.125], [6.189, 0.522, 9.366], [7.004, 8.644, 15.149], [9.087, 5.544, 6.002], [9.511, 2.606, 11.149], [3.85, 4.76, 8.368], [9.741, 8.406, 11.097], [1.304, 5.635, 12.87], [5.115, 6.794, 10.474], [8.626, 7.28, 11.419], [6.465, 2.39, 7.15], [7.948, 2.814, 11.532], [0.44, 6.789, 9.729], [10.307, 5.003, 12.892], [6.29, 7.179, 19.294], [8.332, 4.016, 18.985], [4.879, 0.606, 21.526], [8.371, 1.868, 23.105], [2.484, 6.086, 15.113], [1.499, 3.662, 18.681], [1.108, 10.246, 18.96], [6.617, 3.019, 23.534], [6.64, 9.696, 19.868], [1.714, 7.343, 16.504], [10.117, 4.453, 22.003], [0.943, 1.771, 18.626], [4.878, 5.856, 21.521], [10.124, 0.577, 23.48], [1.367, 0.611, 21.522], [4.873, 7.115, 23.102], [8.08, 8.723, 17.797], [10.278, 6.986, 19.644], [10.126, 8.268, 23.532], [8.374, 8.584, 21.719], [4.876, 8.582, 21.714], [3.059, 9.871, 19.826], [2.945, 4.78, 19.906], [4.872, 1.868, 23.105], [8.467, 1.844, 18.699], [4.948, 5.579, 19.476], [8.361, 5.963, 18.176], [6.414, 7.126, 16.952], [10.513, 10.322, 17.125], [1.368, 1.868, 23.104], [5.139, 6.536, 15.448], [1.368, 3.335, 21.713], [1.37, 7.119, 23.099], [10.004, 10.154, 13.987], [6.575, 4.362, 19.885], [9.313, 5.277, 16.192], [6.627, 0.578, 23.477], [4.87, 3.33, 21.71], [3.12, 5.826, 23.465], [10.124, 9.705, 22.006], [8.366, 5.861, 21.522], [3.119, 4.449, 22.0], [8.368, 3.334, 21.715], [1.362, 5.859, 21.519], [3.175, 0.631, 17.181], [7.648, 0.462, 16.269], [5.426, 5.388, 17.59], [7.307, 0.315, 18.327], [5.202, 8.751, 17.414], [3.121, 8.266, 23.531], [4.694, 2.566, 15.923], [4.784, 8.914, 19.313], [10.225, 4.196, 19.73], [6.621, 5.826, 23.478], [2.082, 5.763, 17.789], [6.621, 8.268, 23.536], [1.728, 6.718, 19.608], [6.626, 9.701, 22.008], [8.379, 0.61, 21.524], [1.06, 0.307, 12.883], [8.506, 7.722, 19.517], [6.619, 4.453, 22.005], [0.477, 3.861, 16.986], [10.118, 3.02, 23.532], [3.121, 0.576, 23.473], [8.372, 7.116, 23.106], [3.12, 3.017, 23.53], [3.706, 7.249, 19.592], [9.978, 9.585, 19.846], [1.373, 8.585, 21.708], [10.117, 5.827, 23.475], [3.124, 9.701, 22.006], [1.632, 8.342, 18.248], [2.341, 8.879, 15.426], [3.442, 4.128, 13.93], [3.089, 10.384, 15.604], [10.386, 3.738, 11.897], [2.293, 0.991, 14.497], [9.267, 9.081, 15.824], [6.5, 10.309, 15.023], [9.886, 1.929, 16.943], [8.287, 10.214, 12.152], [1.344, 9.228, 11.923], [8.383, 3.676, 16.98], [10.334, 7.144, 16.127], [4.726, 10.527, 14.924], [6.815, 0.639, 13.545], [4.332, 2.106, 13.772], [6.426, 6.577, 13.743], [9.882, 4.602, 14.394], [3.436, 3.127, 17.981], [3.933, 4.729, 16.179], [7.757, 6.281, 15.513]]}, "notes_on_the_results": {"known_limit": "Where our DFT code holds a lanthanide's 4f shell in the core, it uses pslibrary's PAW files with an added f projector. That projector was set by agreement with VASP, so a repeat in VASP isn't wholly independent. "}, "run_times": ["melt and quench of 2 cells with the learned potential PET-MAD, 64 runs (165 atoms): 2,456 to 5,057 s each on 4 vCPUs (AMD EPYC, Intel Xeon).", "r²SCAN relaxation in our DFT code, 128 runs (165 atoms): 150 to 1,393 s each on 16 vCPUs (AMD EPYC, Intel Xeon).", "HSE06 single point in our DFT code, 3 runs (165 atoms): 461 to 1,679 s each on 16 vCPUs (AMD EPYC, Intel Xeon)."]}